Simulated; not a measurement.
{"case": "Sn in place of Si at the interface of NiSi₂(111) on Si(111), type A", "method": "The results below are calculated by density functional theory, and not measured. Each follows the name of its functional. The learned potential PET-MAD relaxed 153 starting structures. From its lowest, r²SCAN in our DFT code (PAW, 500 eV, Gaussian smearing of 0.1 eV) relaxed 9 to 0.02 eV/Å on a shifted 3×3 k-mesh, and gave the listed sites' values on 6×6. The slab has a dipole correction. Its two ends are held, at the distance that PET-MAD's relaxation or else the clean cell gave, unless r²SCAN's stress across it was over 0.3 GPa and so reset that. HSE06, also in our DFT code, ran on the whole cell at r²SCAN's structures. Its value is its difference from r²SCAN on 4×4, added to r²SCAN's. Taking that on 3×3 instead moves the energies and shifts that are given by up to 0.03 eV. For 4 of HSE06's sites our DFT code warned that a state with a gap or unpaired electrons might lie lower, which wasn't pursued. Band edges are the bulk crystal's in the same functional, placed in the cell by the potential at its atoms. For the lower density, only each region's lowest site, and any undistorted rival of a distorted one, were relaxed again by r²SCAN in a wider cell, with spin where they had it and values on 3×3. The meshes leave a change of under about 0.03 eV between the densities unresolved. A site has spin only where a moment is given. Nothing has spin–orbit coupling.", "check_against_measurements": "This method failed its check against measurements: r²SCAN missed 14 segregation and partition energies at silicides and germanides by 0.46 eV (root mean square), against 0.28 eV for guessing zero, though nearly all of those rest on one study each and about half weren't at equilibrium. Its shifts at the lowest site missed 22 measured changes in the effective barrier, mostly at unknown densities of dopant, by 0.26 eV, against 0.29 eV for guessing no change, and had the right sign for only 11 of the 15 that were 0.1 eV or more. No measurement tested the segregation energy from the semiconductor's interior, which site is lowest, the barriers themselves, or any value in HSE06 or at the lower density.", "numerical_checks": "In 24 cases at contacts, r²SCAN single points in VASP came within 0.08 eV of our DFT code's for one segregation energy each and any shift, and a finer k-mesh moved those by up to 0.04 eV. A longer search found no lower site for that energy but for a form of Se in Si that only a dense sheet can take. A slab thinner by a fifth moved four dopants' energies at one contact by up to 0.07 eV from the semiconductor's interior and 0.13 eV from the metal's.", "limits": "This is one ordered interface at 0 K, with one dopant atom in each cell. It has no steps, dislocations, vacancies, clusters or second phases, which can dominate a real sample, and nothing tests whether so much of the dopant would dissolve.", "interface": "Calculated figures here are r²SCAN's, unless another method is named. NiSi₂ (fluorite type, space group Fm-3m, with a = 5.39 Å before straining) is laid with its (111) face on Si(111), and its [1 0 −1] direction along the semiconductor's [1 0 −1]. The semiconductor has r²SCAN's own lattice, and the contact is strained to fit it, by +1.1% both along that direction and across it. That leaves it under a mean tension of 2.3 GPa, which a relaxed film lacks. That stress lowers a dopant's energy inside the contact by about 0.07 eV for each 5 Å³ that it adds, and does the opposite for one that shrinks the crystal. The Si ends in a plane of 4 Si. The next plane has 4 Si, and the one over it 4 Ni. The bonds from the semiconductor to the contact, up to 1.2 times the sum of the covalent radii, are 4 Si–Si of 2.34 Å. In type A the two crystals have the same orientation. Each Ni atom at the interface has seven Si neighbours. The slab has 29 Å of the semiconductor under 14 Å of the contact. The contact's far face is held on the strained crystal's sites, and is bare. Hydrogen closes every bond of the semiconductor's far face. The learned potential PET-MAD searched over where each crystal ends and how the two lie, with single atoms of Ni and Si added or removed, and r²SCAN relaxed 3 of its lowest structures. The lowest of those was taken. Short anneals with that potential then found no lower arrangement of the same atoms. The search may have missed a lower structure, and kept only abrupt ones, so any mixing or further reaction of the two crystals is left out. The structure wasn't compared with a measured one.", "definitions": "The segregation energy is that of the cell with Sn on the lowest site found at the interface, less that with it on the lowest found in one side's interior, both in place of Si. It is negative where the dopant prefers the interface, which reaches from about 4.5 Å under the boundary to 3.4 Å over it. The boundary is the height at which Si, below, meets NiSi₂. The energies in sites count from that lowest site at the interface. Every cell is neutral and has one dopant, so in an interior too the dopants form a sheet. Its carriers can pass to the other side, 1 to 2 nm away, so that reference isn't a bulk crystal's at a set Fermi level. The shift is the doped cell's barrier for electrons less the clean cell's, from the electrostatic potential at the deep atoms of each side, so that it includes any band bending in the first 1 to 2 nm. The barrier for holes changes by as much the other way. A barrier lies between the Fermi level and a band edge of bulk Si, and is negative where the Fermi level is in that band. Sn was also tried in place of Ni or as an interstitial, with DFT only where the potential put that near the lowest. Sites that replace different atoms are compared at the chemical potentials that the crystals Si and NiSi₂ set.", "dopant_density_in_1e14_per_cm2": 1.95, "segregation_energy_eV": {"from the interior of Si": {"r2SCAN": -0.17, "HSE06": -0.22}, "from the interior of NiSi₂": {"r2SCAN": -0.74, "HSE06": -0.68}}, "electron_barrier_shift_eV": {"r2SCAN": -0.1, "HSE06": -0.1}, "lowest_site_at_the_interface": {"relaxed_in": "r2SCAN", "place": "the first atomic layer of NiSi₂", "sort": "in place of Si", "height_over_the_boundary_A": 0.9, "neighbours": "4 Si at 2.51 to 2.82 Å and 3 Ni at 2.54 to 2.55 Å", "replaces_atom": 73}, "partition_energy_eV": {"inside NiSi₂ less inside Si": {"r2SCAN": 0.57, "HSE06": 0.46}}, "barriers_eV": {"r2SCAN": {"clean": {"for electrons": 0.53, "for holes": 0.25}, "doped": {"for electrons": 0.43, "for holes": 0.35}}, "HSE06": {"clean": {"for electrons": 0.71, "for holes": 0.44}, "doped": {"for electrons": 0.61, "for holes": 0.54}}}, "at_a_lower_density_in_r2SCAN": {"dopant_density_in_1e14_per_cm2": 0.49, "segregation_energy_eV": {"from the interior of Si": -0.06, "from the interior of NiSi₂": -0.68}, "electron_barrier_shift_eV": -0.02, "neighbours_at_the_interface": "4 Si at 2.50 to 2.81 Å and 3 Ni at 2.55 Å"}, "sites": [{"relaxed_in": "r2SCAN", "place": "the interior of Si", "sort": "in place of Si", "height_over_the_boundary_A": -14.5, "neighbours": "4 Si at 2.50 to 2.54 Å", "replaces_atom": 36, "counts_as_the_interface": false, "energy_eV": {"r2SCAN": 0.17, "HSE06": 0.22}}, {"relaxed_in": "r2SCAN", "place": "the sixth atomic layer of Si", "sort": "in place of Si", "height_over_the_boundary_A": -8.3, "neighbours": "4 Si at 2.50 to 2.54 Å", "replaces_atom": 40, "counts_as_the_interface": false, "energy_eV": {"r2SCAN": 0.17}}, {"relaxed_in": "r2SCAN", "place": "the third atomic layer of Si", "sort": "in place of Si", "height_over_the_boundary_A": -4.3, "neighbours": "4 Si at 2.50 to 2.54 Å", "replaces_atom": 70, "counts_as_the_interface": true, "energy_eV": {"r2SCAN": 0.16, "HSE06": 0.2}, "electron_barrier_shift_eV": {"r2SCAN": -0.01, "HSE06": -0.01}}, {"relaxed_in": "r2SCAN", "place": "the second atomic layer of Si", "sort": "in place of Si", "height_over_the_boundary_A": -2.0, "neighbours": "4 Si at 2.50 to 2.54 Å", "replaces_atom": 71, "counts_as_the_interface": true, "energy_eV": {"r2SCAN": 0.15}, "electron_barrier_shift_eV": {"r2SCAN": -0.04}}, {"relaxed_in": "r2SCAN", "place": "the first atomic layer of Si", "sort": "in place of Si", "height_over_the_boundary_A": -1.2, "neighbours": "4 Si at 2.50 to 2.52 Å", "replaces_atom": 72, "counts_as_the_interface": true, "energy_eV": {"r2SCAN": 0.18}, "electron_barrier_shift_eV": {"r2SCAN": -0.05}}, {"relaxed_in": "r2SCAN", "place": "the first atomic layer of NiSi₂", "sort": "in place of Si", "height_over_the_boundary_A": 0.9, "neighbours": "4 Si at 2.51 to 2.82 Å and 3 Ni at 2.54 to 2.55 Å", "replaces_atom": 73, "counts_as_the_interface": true, "energy_eV": {"r2SCAN": 0.0, "HSE06": 0.0}, "electron_barrier_shift_eV": {"r2SCAN": -0.1, "HSE06": -0.1}}, {"relaxed_in": "r2SCAN", "place": "the interior of NiSi₂", "sort": "in place of Si", "height_over_the_boundary_A": 7.3, "neighbours": "4 Ni at 2.46 to 2.47 Å and 6 Si at 2.77 to 2.79 Å", "replaces_atom": 92, "counts_as_the_interface": false, "energy_eV": {"r2SCAN": 0.75}}, {"relaxed_in": "r2SCAN", "place": "the interior of NiSi₂", "sort": "in place of Si", "height_over_the_boundary_A": 8.8, "neighbours": "4 Ni at 2.45 to 2.47 Å and 6 Si at 2.76 to 2.80 Å", "replaces_atom": 115, "counts_as_the_interface": false, "energy_eV": {"r2SCAN": 0.74, "HSE06": 0.68}}], "change_in_an_electrons_potential_energy": {"about": "In r²SCAN, with the dopant on that lowest site: the median over the other atoms in slices of 4 Å, against the deep atoms of Si.", "height_over_the_boundary_A": [-30, -27, -22, -17, -14, -10, -6, -2, 2, 6, 10, 14], "eV": [0.0, 0.0, 0.0, 0.0, 0.0, 0.0, -0.02, -0.04, 0.14, 0.1, 0.1, 0.1]}, "structures": {"about": "Cartesian positions in Å, both relaxed in r²SCAN. The doped one has the lowest site at the interface, and began from PET-MAD's relaxed structure. Atoms count from 1.", "cell": [[7.6993, 0.0, 0.0], [-3.8496, 6.6678, 0.0], [0.0, 0.0, 59.6805]], "boundary_z": 38.21, "held_atoms": [1, 2, 8, 9, 15, 16, 22, 23, 29, 30, 31, 32, 117, 119, 120, 125, 127, 128, 133, 135, 136, 141, 143, 144], "clean": ["Si -1.917 3.330 7.995", "Si 0.008 4.442 8.755", "Si 0.009 4.441 11.109", "Si 1.934 5.553 11.896", "Si 1.935 5.552 14.252", "Si -3.840 6.664 15.038", "Si -3.839 6.663 17.395", "Si -3.842 6.665 7.995", "Si 1.932 1.108 8.755", "Si 1.934 1.107 11.109", "Si 3.859 2.219 11.896", "Si 3.860 2.219 14.252", "Si -1.915 3.330 15.038", "Si -1.914 3.330 17.395", "Si 1.932 3.331 7.995", "Si 3.857 4.442 8.754", "Si 3.859 4.441 11.109", "Si -1.916 5.553 11.896", "Si -1.915 5.552 14.252", "Si 0.010 6.664 15.038", "Si 0.011 6.664 17.395", "Si 0.008 6.664 7.995", "Si 5.782 1.108 8.755", "Si 5.784 1.107 11.109", "Si 0.009 2.219 11.896", "Si 0.010 2.218 14.252", "Si 1.935 3.330 15.038", "Si 1.936 3.330 17.395", "H -1.917 3.330 6.500", "H -3.842 6.665 6.500", "H 1.932 3.330 6.500", "H 0.008 6.664 6.500", "Si 1.935 1.107 18.181", "Si 1.936 1.107 20.538", "Si 3.861 2.218 21.324", "Si 3.862 2.218 23.681", "Si -1.913 3.329 24.467", "Si -1.912 3.329 26.825", "Si 0.013 4.441 27.611", "Si 0.014 4.440 29.968", "Si 1.938 5.552 30.753", "Si 0.011 4.441 18.181", "Si 0.012 4.441 20.538", "Si 1.936 5.552 21.324", "Si 1.937 5.552 23.681", "Si -3.837 6.663 24.467", "Si -3.837 6.663 26.825", "Si 1.937 1.107 27.610", "Si 1.939 1.106 29.968", "Si 3.863 2.218 30.753", "Si 5.785 1.107 18.181", "Si 5.786 1.107 20.538", "Si 0.011 2.218 21.324", "Si 0.012 2.218 23.681", "Si 1.937 3.329 24.467", "Si 1.938 3.329 26.825", "Si 3.862 4.441 27.610", "Si 3.863 4.440 29.968", "Si -1.912 5.552 30.753", "Si 3.860 4.441 18.181", "Si 3.861 4.441 20.538", "Si -1.914 5.552 21.324", "Si -1.912 5.552 23.681", "Si 0.012 6.663 24.467", "Si 0.013 6.663 26.825", "Si 5.787 1.107 27.610", "Si 5.788 1.106 29.968", "Si 0.013 2.218 30.753", "Si 1.939 5.551 33.111", "Si -3.836 6.663 33.896", "Si -3.832 6.661 36.256", "Si 1.942 1.105 37.035", "Si 1.973 1.087 39.379", "Si 3.864 2.217 33.111", "Si -1.912 3.329 33.896", "Si -1.907 3.327 36.256", "Si 0.017 4.439 37.035", "Si 0.048 4.421 39.379", "Si -1.911 5.551 33.111", "Si 0.013 6.663 33.896", "Si 0.018 6.661 36.256", "Si 5.791 1.105 37.035", "Si 5.822 1.087 39.379", "Si 0.014 2.218 33.111", "Si 1.938 3.329 33.896", "Si 1.943 3.327 36.256", "Si 3.866 4.439 37.035", "Ni -1.877 5.532 40.201", "Si -1.860 5.523 42.435", "Si 1.974 3.309 40.756", "Ni -3.786 6.634 43.185", "Si -3.802 6.644 45.497", "Si 0.060 4.414 43.909", "Ni 0.047 2.198 40.202", "Si 0.064 2.189 42.435", "Si 0.049 6.643 40.756", "Ni -1.861 3.300 43.185", "Si -1.877 3.310 45.497", "Si 1.985 1.080 43.909", "Ni 1.972 5.532 40.202", "Si 1.989 5.523 42.435", "Si -1.876 3.309 40.756", "Ni 0.064 6.634 43.185", "Si 0.048 6.644 45.497", "Si 3.910 4.414 43.909", "Ni 3.897 2.198 40.201", "Si 3.914 2.189 42.435", "Si -3.801 6.642 40.756", "Ni 1.989 3.301 43.185", "Si 1.973 3.310 45.497", "Si 5.835 1.080 43.909", "Si 3.898 4.421 39.379", "Ni 5.818 1.090 46.246", "Si 5.796 1.103 48.575", "Si -1.885 5.537 47.013", "Ni 3.867 2.217 49.332", "Si 3.862 2.220 51.662", "Si -3.835 6.663 50.129", "Ni 1.937 3.331 52.422", "Si 5.787 1.108 53.181", "Ni 3.893 4.424 46.246", "Si 3.871 4.437 48.575", "Si 0.040 2.203 47.013", "Ni 1.942 5.551 49.332", "Si 1.937 5.554 51.662", "Si -1.910 3.330 50.129", "Ni 0.012 6.665 52.422", "Si 3.862 4.442 53.181", "Ni 1.968 1.090 46.246", "Si 1.947 1.103 48.575", "Si 1.964 5.537 47.013", "Ni 0.017 2.217 49.332", "Si 0.013 2.220 51.662", "Si 0.015 6.663 50.129", "Ni -1.912 3.331 52.422", "Si 1.937 1.108 53.181", "Ni 0.044 4.424 46.246", "Si 0.022 4.437 48.575", "Si 3.889 2.203 47.013", "Ni -1.908 5.551 49.332", "Si -1.912 5.554 51.662", "Si 1.940 3.330 50.129", "Ni -3.837 6.665 52.422", "Si 0.012 4.442 53.181"], "doped": ["Si -1.917 3.330 7.774", "Si 0.008 4.442 8.534", "Si 0.009 4.441 10.891", "Si 1.934 5.552 11.679", "Si 1.934 5.551 14.037", "Si -3.841 6.663 14.826", "Si -3.840 6.662 17.185", "Si -3.842 6.665 7.774", "Si 1.932 1.108 8.534", "Si 1.934 1.107 10.891", "Si 3.858 2.218 11.679", "Si 3.859 2.218 14.038", "Si -1.916 3.329 14.827", "Si -1.915 3.329 17.186", "Si 1.932 3.331 7.774", "Si 3.857 4.442 8.533", "Si 3.859 4.441 10.890", "Si -1.916 5.552 11.679", "Si -1.915 5.551 14.038", "Si 0.009 6.663 14.826", "Si 0.010 6.662 17.185", "Si 0.008 6.664 7.774", "Si 5.782 1.108 8.534", "Si 5.783 1.107 10.891", "Si 0.009 2.218 11.679", "Si 0.009 2.218 14.038", "Si 1.934 3.329 14.826", "Si 1.935 3.329 17.185", "H -1.917 3.330 6.279", "H -3.842 6.665 6.279", "H 1.932 3.330 6.279", "H 0.008 6.664 6.279", "Si 1.935 1.106 17.971", "Si 1.936 1.106 20.330", "Si 3.859 2.216 21.120", "Si 3.860 2.215 23.479", "Si -1.914 3.328 24.258", "Si -1.913 3.327 26.614", "Si 0.007 4.436 27.411", "Si 0.005 4.433 29.769", "Si 1.937 5.549 30.515", "Si 0.010 4.440 17.974", "Si 0.011 4.440 20.334", "Si 1.935 5.551 21.124", "Si 1.936 5.550 23.485", "Si -3.837 6.662 24.272", "Si -3.836 6.662 26.633", "Si 1.936 1.105 27.429", "Si 1.938 1.104 29.794", "Si 3.865 2.217 30.579", "Si 5.784 1.106 17.974", "Si 5.785 1.105 20.334", "Si 0.012 2.216 21.120", "Si 0.013 2.215 23.479", "Si 1.936 3.327 24.272", "Si 1.937 3.326 26.633", "Si 3.867 4.436 27.411", "Si 3.871 4.434 29.769", "Si -1.912 5.546 30.579", "Si 3.859 4.440 17.974", "Si 3.860 4.440 20.334", "Si -1.914 5.552 21.120", "Si -1.913 5.552 23.479", "Si 0.010 6.662 24.272", "Si 0.010 6.662 26.632", "Si 5.786 1.111 27.411", "Si 5.787 1.113 29.769", "Si 0.010 2.217 30.578", "Si 1.939 5.548 32.856", "Si -3.862 6.645 33.694", "Si -3.885 6.626 36.053", "Si 1.940 1.102 36.551", "Sn 1.979 1.081 39.058", "Si 3.869 2.218 32.945", "Si -1.911 3.327 33.758", "Si -1.905 3.324 36.135", "Si 0.014 4.434 36.942", "Si 0.048 4.413 39.323", "Si -1.910 5.543 32.945", "Si 0.040 6.645 33.695", "Si 0.071 6.628 36.056", "Si 5.793 1.106 36.942", "Si 5.827 1.087 39.324", "Si 0.009 2.217 32.945", "Si 1.938 3.356 33.694", "Si 1.943 3.385 36.053", "Si 3.872 4.432 36.942", "Ni -1.872 5.475 40.198", "Si -1.858 5.519 42.425", "Si 1.980 3.323 40.755", "Ni -3.786 6.627 43.179", "Si -3.805 6.644 45.491", "Si 0.067 4.411 43.904", "Ni 0.007 2.219 40.200", "Si 0.067 2.187 42.425", "Si 0.075 6.625 40.755", "Ni -1.855 3.297 43.199", "Si -1.877 3.311 45.502", "Si 1.990 1.077 43.893", "Ni 1.979 5.526 40.155", "Si 1.991 5.521 42.405", "Si -1.870 3.303 40.768", "Ni 0.074 6.628 43.179", "Si 0.049 6.644 45.490", "Si 3.914 4.412 43.904", "Ni 3.947 2.219 40.198", "Si 3.919 2.188 42.425", "Si -3.812 6.627 40.755", "Ni 1.995 3.304 43.180", "Si 1.972 3.315 45.491", "Si 5.841 1.076 43.904", "Si 3.904 4.415 39.323", "Ni 5.818 1.089 46.244", "Si 5.796 1.102 48.575", "Si -1.883 5.538 47.008", "Ni 3.865 2.218 49.329", "Si 3.862 2.220 51.662", "Si -3.836 6.665 50.127", "Ni 1.937 3.331 52.422", "Si 5.787 1.108 53.181", "Ni 3.893 4.425 46.245", "Si 3.870 4.438 48.576", "Si 0.042 2.203 47.007", "Ni 1.941 5.552 49.332", "Si 1.937 5.554 51.662", "Si -1.911 3.331 50.126", "Ni 0.012 6.665 52.422", "Si 3.862 4.442 53.181", "Ni 1.968 1.091 46.233", "Si 1.946 1.104 48.570", "Si 1.966 5.537 47.012", "Ni 0.016 2.218 49.328", "Si 0.013 2.220 51.662", "Si 0.013 6.665 50.128", "Ni -1.912 3.331 52.422", "Si 1.937 1.108 53.181", "Ni 0.045 4.426 46.245", "Si 0.022 4.438 48.575", "Si 3.890 2.203 47.008", "Ni -1.909 5.553 49.329", "Si -1.912 5.554 51.662", "Si 1.938 3.330 50.127", "Ni -3.837 6.665 52.422", "Si 0.012 4.442 53.181"]}, "run_times": ["r²SCAN relaxation in our DFT code, 10 runs (144 atoms): 120 to 161 s each on 16 vCPUs (AMD EPYC).", "search of the dopant's sites with the learned potential PET-MAD (144 atoms): 364 s on 16 vCPUs (Intel Xeon).", "r²SCAN single point in our DFT code, 22 runs (144 atoms): 86 to 405 s each on 16 vCPUs (AMD EPYC, Intel Xeon).", "HSE06 single point in our DFT code, 10 runs (144 atoms): 195 to 386 s each on 32 vCPUs (AMD EPYC).", "r²SCAN relaxation in our DFT code, 4 runs (576 atoms): 720 to 1,130 s each on 60 vCPUs (Intel Xeon).", "r²SCAN single point in our DFT code, 4 runs (576 atoms): 704 to 1,036 s each on 60 vCPUs (Intel Xeon).", "r²SCAN band edges of a bulk crystal in our DFT code, 2 runs (2 atoms): 5 s each on 16 vCPUs (AMD EPYC).", "HSE06 band edges of a bulk crystal in our DFT code (2 atoms): 7 s on 16 vCPUs (AMD EPYC)."]}